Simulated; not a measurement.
{"formula": "Mn3N4", "space_group": "Pnma", "property": "band gap", "method": {"name": "HSE06, without phonons or spin–orbit coupling", "program": "dft", "known_error": "In our tests HSE06 left no gap in two magnets that are measured to have one of about 1 eV or more."}, "notes": ["The calculation keeps the crystal's symmetry, so it could miss a gap that needs orbitals or charges to order, or atoms to pair.", "The remaining notes are on the crystal's structure and ground state.", "r²SCAN can give a metal moments that are too large, or that the real one lacks, and can choose the wrong order."], "structure": {"cell": {"a": 9.836, "b": 5.701, "c": 4.769}, "sites": [["Mn", "4a", 0, 0, 0], ["Mn", "4c", 0.0929, 0.25, 0.4203], ["Mn", "4c", 0.2629, 0.25, 0.9928], ["N", "4c", 0.0884, 0.25, 0.7992], ["N", "4c", 0.4292, 0.25, 0.243], ["N", "8d", 0.1675, 0.0066, 0.2381]], "relaxed_in": "r²SCAN", "starting_structure": "a calculated one from the Materials Project"}, "values": {"band_gap_eV": 0.0}, "ground_state": {"method": "r²SCAN", "program": "dft", "energy_above_hull_meV_per_atom": 185, "band_gap_eV": 0.0, "magnetic_order": "antiferromagnetic"}, "run_times": {"this_property": ["HSE06 single point with band energies (28 atoms, 64 k-points, bands at 3 k-points, spin-polarised): 2.4 min on 16 vCPUs (AMD EPYC).", "HSE06 single point with band energies (28 atoms, 64 k-points, bands at 4 k-points, spin-polarised): 94 s on 32 vCPUs (AMD EPYC).", "PBEsol+U single point, 7 runs (28 atoms, 12 k-points, spin-polarised): 12 to 25 s each on 4 vCPUs (AMD EPYC), summing to 2.1 min.", "PBEsol+U search for the lowest filling of the orbitals (28 atoms, 12 k-points, spin-polarised, light settings): 19 s on 4 vCPUs (AMD EPYC).", "Together these used 98 vCPU-minutes."]}}